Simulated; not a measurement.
{"formula": "Ta2VO6", "space_group": "P4_2/mnm", "property": "thermal expansion", "method": {"name": "the quasi-harmonic approximation to first order (Grüneisen's relation), by finite displacements in r²SCAN+U", "program": "The DFT code for the forces and stresses, with our own scripts for the phonons and their sums", "known_error": "In our test of r²SCAN on 31 insulators without moments, mostly simple and all bonded in three dimensions, the mean coefficient near 300 K was typically 9% from the measured one, and nine in ten were within 20%, while the seven whose axes were compared, all uniaxial, were typically 1 × 10⁻⁶/K off along an axis and 4 at worst, which a crystal that expands more may exceed."}, "notes": ["The phonons are frozen waves at 2 special wavevectors, in supercells of up to 72 atoms, with the crystal pulled and pushed by up to 0.8%.", "The modes and the stiffness are kept as at 0 K, so above 300 K a real crystal's coefficient usually rises further than these do.", "The full quasi-harmonic approximation, which lets the crystal soften as it swells and here, as a simplification, takes each frequency as a straight line in the strain, tends to overshoot in insulators.", "The listed modes are at the volume of 0 K, and their Grüneisen parameters are for pressure from all sides. A single mode's is less sure than a group's, above all at a low frequency.", "Left out are defects, melting and other changes of phase, and any anharmonicity beyond the modes' shift with strain.", "The spins are held in their order of 0 K at every temperature, so the change of volume as that order is lost, as in Invar, is left out too, as is their heat capacity.", "Heat's excitation of an ion's low-lying d or f levels isn't calculated, so where such levels are unequally filled the axes can be far off.", "A mean coefficient is over the directions, and at one temperature unless a range is named. The bulk moduli are Reuss's bound. Those at 0 and 300 K are the static lattice's at those temperatures' volumes, so they have only the softening that comes from swelling. The modes are grouped by frequency, and their Grüneisen parameters are weighted by heat capacity. Those, the thermal pressures and any compliances are at the volume of 0 K with zero-point motion, and the mean coefficient is the thermal pressure over three times the modulus there.", "Wavevectors q are in the reciprocal axes of the conventional cell.", "The values leave out spin–orbit coupling.", "The remaining notes are on the crystal's structure and ground state.", "In our tests on oxides, the gap in r²SCAN with a U missed measured ones by 0.5 eV on average, and was about as often too wide as too narrow.", "r²SCAN+U can choose the wrong magnetic order, or give one to a crystal that really has none."], "caution": "Some of these results are doubtful; see the notes after them.", "structure": {"cell": {"a": 4.778, "c": 9.149}, "sites": [["Ta", "4e", 0, 0, 0.3306], ["V", "2a", 0, 0, 0], ["O", "4f", 0.313, 0.313, 0], ["O", "8j", 0.2951, 0.2951, 0.3233]], "relaxed_in": "r²SCAN+U (U = 1 eV on V)", "starting_structure": "a measured one from the Crystallography Open Database"}, "values": {"mean_linear_expansion_at_300_K_1e-6_per_K": 4.1, "expansion_by_axis_at_300_K_1e-6_per_K": {"a": 2.2, "b": 2.2, "c": 8.1}, "thermal_pressure_by_axis_at_300_K_MPa_per_K": {"a": 2.1, "b": 2.1, "c": 3.7}, "compliances_at_0_K_per_TPa": {"S11 + S12": 2.84, "S13": -1.03, "S33": 3.36}, "mean_linear_expansion_by_temperature_1e-6_per_K": {"100 K": null, "200 K": 3.1, "300 K": 4.1, "400 K": 4.7, "500 K": 5.0, "700 K": 5.4, "1000 K": 5.6, "1300 K": 5.6}, "mean_linear_expansion_from_300_to_1000_K_1e-6_per_K": 5.2, "fully_quasi_harmonic_expansion_at_300_K_1e-6_per_K": 4.2, "mean_gruneisen_parameter_at_300_K": 0.93, "mean_frequency_by_third_of_the_modes_cm-1": {"lowest": 159, "middle": 340, "highest": 598}, "gruneisen_parameter_by_third_of_the_modes": {"lowest": 0.7, "middle": 0.9, "highest": 1.4}, "part_of_mean_expansion_by_third_of_the_modes_1e-6_per_K": {"lowest": 1.2, "middle": 1.5, "highest": 1.5}, "thermal_pressure_at_300_K_MPa_per_K": 2.5, "zero_point_swelling_percent_of_volume": 0.5, "volume_at_300_K_Å3_per_atom": 11.69, "density_at_300_K_g_per_cm3": 8.03, "static_bulk_modulus_GPa": 207, "bulk_modulus_at_0_K_GPa": 202, "bulk_modulus_at_300_K_GPa": 201, "heat_capacity_at_constant_pressure_at_300_K_J_per_K_mol_atoms": 19.0, "specific_heat_at_300_K_J_per_g_K": 0.336, "calculated_wavevectors": [{"at": "q = (1/4, 0, 0)", "percent_of_zone": 50.0, "modes_as_cm-1_and_gruneisen_parameter": [[47, 4.1], [47, 1.4], [60, 2.1], [85, 1.3], [95, 1.3], [121, -0.5], [135, -0.1], [142, -0.9], [160, 0.3], [161, 0.3], [167, -1.4], [190, 0.99], [207, 0.94], [220, -1.16], [233, 1.49], [237, -0.47], [241, 0.11], [263, 1.1], [264, 0.72], [271, 1.97], [273, 0.85], [276, 0.66], [277, 1.7], [281, 0.49], [290, -0.21], [303, -0.07], [309, 0.58], [313, 2.25], [359, -0.23], [379, -0.13], [408, 0.37], [416, 1.76], [422, 1.4], [428, 1.66], [428, 1.81], [432, 1.15], [445, 1.78], [450, 1.62], [475, 1.36], [495, 1.47], [522, 1.53], [530, 1.59], [532, 1.41], [542, 1.75], [577, 1.5], [584, 1.76], [595, 1.72], [613, 1.94], [667, 1.12], [670, 1.15], [705, 0.76], [768, 0.86], [811, 0.88], [833, 0.92]]}, {"at": "q = (1/2, 1/4, 0)", "percent_of_zone": 50.0, "modes_as_cm-1_and_gruneisen_parameter": [[46, 4.3], [46, 4.3], [96, -0.4], [96, -0.4], [105, 0.7], [105, 0.7], [135, -0.5], [135, -0.5], [146, 0.1], [146, 0.1], [191, 0.95], [191, 0.95], [220, 0.84], [220, 0.84], [256, -0.28], [256, -0.28], [256, 0.4], [256, 0.4], [262, 0.8], [262, 0.8], [278, 0.7], [278, 0.7], [283, 0.62], [283, 0.62], [309, 0.57], [309, 0.57], [322, 0.06], [322, 0.06], [363, 1.65], [363, 1.65], [369, 0.45], [369, 0.45], [428, 1.75], [428, 1.75], [437, 1.98], [437, 1.98], [441, 1.32], [441, 1.32], [480, 1.35], [480, 1.35], [507, 1.58], [507, 1.58], [536, 1.54], [536, 1.54], [577, 1.52], [577, 1.52], [583, 1.81], [583, 1.81], [664, 1.18], [664, 1.18], [774, 0.9], [774, 0.9], [802, 0.97], [802, 0.97]]}]}, "measured": ["Measured: volume 11.05 Å³/atom (diffraction)."], "ground_state": {"method": "r²SCAN+U", "program": "dft", "energy_above_hull_meV_per_atom": 0, "magnetic_order": "antiferromagnetic"}, "notes_on_the_results": {"notes": ["As a check, a set that samples the zone more coarsely (one special wavevector, in a supercell of 72 atoms) gives a mean coefficient of 4.0 × 10⁻⁶/K and a mean Grüneisen parameter of 0.90, both at 300 K. Along an axis the two sets' coefficients differ by up to 0.7 × 10⁻⁶/K. Both sets were chosen by the learned potential PET-OMat, which gives 4.1 × 10⁻⁶/K for the mean coefficient at 300 K, on a structure that the potential relaxed and DFT didn't.", "At 100 K these wavevectors give a mean coefficient of 1.4 × 10⁻⁶/K, which may be far off and isn't counted as a result, since they stand poorly for the lowest modes.", "In the coarser set of wavevectors, the Grüneisen parameters of the groups of modes differ by up to 0.12, and their mean frequencies by up to 1%.", "Modes with a negative Grüneisen parameter cancel 8% of what the rest adds to the mean coefficient. In the coarser set that share is 5%.", "In DFT the crystal has no imaginary mode at the wavevectors that were calculated for these numbers, near the volume that zero-point motion gives it. It is stable throughout the zone in the learned potential PET-OMat, on a structure that the potential relaxed and DFT didn't.", "A separate calculation of its harmonic spectrum, by frozen waves, found no imaginary mode at its own wavevectors.", "The remaining notes are on the crystal's structure and ground state.", "Its volume ends 5% larger than in the measured structure from which it began, which is beyond the usual error.", "The lowest calculated mixture of competing phases rests on the fitted energy of V, with which that metal's compounds are usually off by 0.1 eV for each of its atoms, and seldom by over 0.3. Alloys and other metal-rich compounds of V are left out in r²SCAN+U, and one of them might lower the mixture."]}, "run_times": {"this_property": ["The learned potential PET-OMat, relaxation, and quasi-harmonic phonons in supercells (18-atom unit cell): 5.2 min on 4 vCPUs (AMD EPYC).", "r²SCAN+U single point (36 atoms, 144 k-points, spin-polarised): 62 s on 16 vCPUs (AMD EPYC).", "r²SCAN+U single point, 204 runs (spin-polarised): from 20 s (36 atoms, 144 k-points) to 7.9 min (72 atoms, 80 k-points) on 16 vCPUs, summing to 16 h.", "r²SCAN+U single point, 11 runs (36 atoms, 144 k-points, spin-polarised): 98 s to 3.2 min each on 4 vCPUs, summing to 26 min.", "Together these used 263 vCPU-hours."]}}